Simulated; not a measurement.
{"property": "formation energy and charge levels of a defect in a 2D semiconductor or insulator", "host": "monolayer PtS₂ (1T)", "formula": "PtS2", "defect": "the atoms of O₂ on a site of S", "symbol": "O₂_S", "series": ["Groups on a site of S, in monolayer PtS₂, with what is put in changing", "Monolayers with O₂ on the site of an anion, with the host changing"], "method": "Plane-wave PAW DFT in our DFT code, on a free-standing monolayer that repeats only in its plane, with no symmetry and no vibrations. r²SCAN+rVV10 made 99 rough relaxations in a cell of 36 sites at one k-point, from different sites, remade bonds, random moves and net spins, and from the lowest neutral shapes among 120 relaxations in the learned potential PET-MAD and in another. r²SCAN+rVV10 relaxed the lowest few at each charge in the main cell of 75 sites at Γ, and HSE06, which has no dispersion here, relaxed the lowest few of those, and each charge's shape at the next. r²SCAN+rVV10 also tried HSE06's lowest. rev-vdW-DF2 relaxed only r²SCAN+rVV10's lowest, or failing that HSE06's. Each of these three functionals has its own lattice, which is held. Forces were brought under 0.025 eV/Å. The charges from −2 to +2 were tried. The screened hybrid is a single point on HSE06's structure. It is r²SCAN with a share of exact exchange that follows the sheet's calculated screening, from 7% at short range to 100% at long range. Spin–orbit coupling is only in the values that name it, which are single points with any moment along the normal. Each listed charge's lowest state in the main cell was tested by our DFT code's search for lower electronic states. A charged cell is corrected to a lone defect by our own form of the dielectric-slab correction (after Komsa and others, Phys. Rev. X 4, 031044), with r²SCAN+rVV10's static polarisabilities and the far atoms' potentials.", "lab_check_and_known_error": "This kind missed its lab check for levels, sites and ionisation energies, and passed it for the type of doping. The levels were measured by tunnelling in Mo and W dichalcogenides on substrates, while these sheets are free, and are themselves uncertain by 0.1 to 0.35 eV. With spin–orbit shifts added, HSE06's one-electron levels missed 21 measured depths by 0.30 eV on average (14% of the gap, against a mark of 10%), mostly by being shallower, and ordered 87% of clearly different pairs rightly. Its charge transition levels missed 12 by 0.29 eV (15%), the screened hybrid's by 0.27 (14%), and both ordered only 55% rightly. HSE06 had the measured type of doping in 24 of 26 cases, and the site, shape or spin in 10 of 14, some of them measured on thicker crystals, and two hosts' ionisation energies missed by 3% on average. Before doubtful measurements were set aside those were 25 of 29, 10 of 15 and, for three hosts, 6%. No formation energy was checked against a measurement. In r²SCAN+rVV10, and mostly in Mo and W dichalcogenides, a cell about twice as large moved formation energies and levels by 0.02 eV on average (under 1% of the mean energy or gap), though a shallow carrier's can move by 0.2. In that functional VASP repeated 49 formation energies to 0.02 eV on average (0.7% of their mean size), and 99 levels to under 0.01 eV (0.3% of the gap). In 59 cases from across this kind, a search with three times the starts found an HSE06 state that was over 0.1 eV lower (4% of a typical gap) at 10 of 195 charges, by up to 0.85 eV, though at none in a Mo or W dichalcogenide.", "definitions": "A defect counts as named while its guests stay near their sites and no other atom leaves its own by most of a bond. Other defects of the same atoms, such as swaps, weren't searched in full. Charge transition levels are thermodynamic, between the lowest shapes and spins found at each charge, and include the weakly screened energy of charging a sheet in vacuum. Of the band gaps, only the screened hybrid's and G₀W₀'s have that energy too, so a level just beyond another method's edge (a negative depth) can be inside a free sheet's gap. The screened hybrid's depths can be a few tenths of an eV too large, as its gap is mostly wider than G₀W₀'s and lacks spin–orbit coupling. A substrate or a dielectric would narrow the gap, and make donors and acceptors shallower. A carrier spreads over the cell if its mean weight on the outer half of the atoms is over 60% of that on all. A charge that is only such a carrier isn't counted, and a method that doesn't hold a charge has no value for its levels. A defect that is positive at mid-gap acts as a donor, and one that is negative as an acceptor, while a neutral one may still be a deep trap. There two charges are given where a level lies within 0.1 eV, and a neutral defect's spread carrier counts as given up. The screening length is 2π times the in-plane polarisability. One-electron levels are Kohn–Sham eigenvalues above that method's valence band, aligned by the far atoms with no charge correction. They're among the ten bands on either side of the last filled one, less those that spread over the cell. Without spin or spin–orbit coupling each holds two electrons. HSE06's solid reservoirs have r²SCAN+rVV10's cells, which are scaled to its own minimum unless they hold layers, chains or molecules. In a limit that is rich in one of the host's elements, the monolayer sets the other's, and no further compound is considered. A method in which the monolayer is unstable against its elements has no such limits. Heights count from the bent sheet, and nearest atoms are in Å from the defect's middle, with z along the normal. Moments are Hirshfeld's. A small v is a vacancy.", "notes": ["HSE06 suits metals poorly, so its formation energies that rest on metallic Pt are less sure, though the levels don't rest on that. In HSE06, r²SCAN+rVV10 and rev-vdW-DF2 that metal has a cohesion of about 4.9, 6.1 and 5.9 eV an atom.", "In HSE06 the level to the charge +2 lies well inside the valence band, and isn't listed.", "In HSE06 the level to the charge -2 lies well inside the conduction band, and isn't listed."], "host_values": {"lattice_constants_Å": {"HSE06": [3.525], "r²SCAN+rVV10": [3.524], "rev-vdW-DF2": [3.551]}, "bonds_in_HSE06_Å": {"Pt–S": [2.38]}, "band_gap_eV": {"HSE06": 2.69, "screened hybrid": 3.16, "r²SCAN+rVV10": 2.06, "rev-vdW-DF2": 1.76, "r²SCAN+rVV10 with spin–orbit coupling": 2.02, "G₀W₀ from r²SCAN, on HSE06's structure": 3.03}, "valence_band_from_the_vacuum_eV": {"HSE06": -7.02, "screened hybrid": -7.26, "r²SCAN+rVV10": -6.68, "rev-vdW-DF2": -6.56, "r²SCAN+rVV10 with spin–orbit coupling": -6.6}, "static_screening_length_in_r²SCAN+rVV10_Å": 37.1, "carriers_trapped_by_the_perfect_sheet": {"about": "In the same cells and methods, the sheet with no defect was searched for a pair of holes or of electrons that traps itself, from joined atoms and broken bonds, and in HSE06 for a single carrier, from a few distortions. A positive depth means that they are lower trapped than in the band, and a negative one that the state is metastable. No barrier to trapping was calculated, and none of this was checked against a measurement.", "states": [{"carriers": "an electron", "structure_in_HSE06": "No bond is made or broken. The largest moment is 0.37 μB, on Pt.", "transition": "(0/-1)", "below_the_conduction_band_eV": {"HSE06": -0.29, "screened hybrid": 0.0}}, {"carriers": "a hole", "structure_in_HSE06": "No bond is made or broken. The largest moment is 0.27 μB, on S.", "transition": "(+1/0)", "above_the_valence_band_eV": {"HSE06": -0.38}}]}, "formation_energy_eV_per_formula_unit": {"HSE06": -1.43, "r²SCAN+rVV10": -1.1, "rev-vdW-DF2": -0.99}}, "formation_energy_when_neutral_eV": {"from O₂ gas and α-S": {"HSE06": -0.3, "r²SCAN+rVV10": -0.91, "rev-vdW-DF2": -0.99}, "on the two limits": "They are lower bounds, since a guest's own compounds with the host's elements may form first, which can raise them by several eV.", "Pt-rich, with O from O₂ gas": {"HSE06": -1.02, "r²SCAN+rVV10": -1.46, "rev-vdW-DF2": -1.48}, "S-rich, with O from O₂ gas": {"HSE06": -0.3, "r²SCAN+rVV10": -0.91, "rev-vdW-DF2": -0.99}}, "charge_with_the_Fermi_level_at_mid_gap": {"HSE06": "0", "screened hybrid": "0", "r²SCAN+rVV10": "0", "rev-vdW-DF2": "0"}, "charges_stable_within_the_gap": {"HSE06": [0], "screened hybrid": [1, 0, -1]}, "charge_transition_levels": [{"transition": "(+1/0)", "from_the_vacuum_eV": {"HSE06": -7.18, "screened hybrid": -7.11, "r²SCAN+rVV10": -6.96, "rev-vdW-DF2": -6.86, "r²SCAN+rVV10 with spin–orbit coupling": -6.92}, "above_the_valence_band_eV": {"HSE06": -0.17, "screened hybrid": 0.15, "r²SCAN+rVV10": -0.28, "rev-vdW-DF2": -0.3, "r²SCAN+rVV10 with spin–orbit coupling": -0.32}, "below_the_conduction_band_eV": {"HSE06": 2.85, "screened hybrid": 3.01, "r²SCAN+rVV10": 2.34, "rev-vdW-DF2": 2.06, "r²SCAN+rVV10 with spin–orbit coupling": 2.34}}, {"transition": "(0/-1)", "from_the_vacuum_eV": {"HSE06": -4.28, "screened hybrid": -4.33, "r²SCAN+rVV10": -4.35, "rev-vdW-DF2": -4.48, "r²SCAN+rVV10 with spin–orbit coupling": -4.33}, "above_the_valence_band_eV": {"HSE06": 2.74, "screened hybrid": 2.94, "r²SCAN+rVV10": 2.33, "rev-vdW-DF2": 2.08, "r²SCAN+rVV10 with spin–orbit coupling": 2.27}, "below_the_conduction_band_eV": {"HSE06": -0.05, "screened hybrid": 0.22, "r²SCAN+rVV10": -0.27, "rev-vdW-DF2": -0.32, "r²SCAN+rVV10 with spin–orbit coupling": -0.26}}], "agreement_of_the_methods": "HSE06, r²SCAN+rVV10 and rev-vdW-DF2 agree on the sign of the formation energy from the elements, and span 0.69 eV, or 70% of the largest. HSE06, screened hybrid, r²SCAN+rVV10 and rev-vdW-DF2 agree on its charge at mid-gap. From the vacuum, the 4 functionals' (+1/0) levels span 0.32 eV, or 12% of HSE06's gap. From the vacuum, the 4 functionals' (0/-1) levels span 0.20 eV, or 7% of HSE06's gap.", "states": [{"charge": 1, "method": "HSE06", "net_spin_μB": 1, "structure": "One O lies 0.44 Å inwards from a site of S, with 3 Pt at 2.10 and 2.14 (×2) Å. One O lies 1.39 Å beyond the sheet's outer plane of atoms, in line with a site of S along the normal, with 1 S at 1.46 Å.", "largest_moments_μB": ["S 0.21", "O 0.19", "S 0.13", "S 0.06"], "Bader_charges_e": ["O -0.89", "O -1.16"], "one_electron_levels_in_the_gap_eV": {"HSE06": ["2.51: up, empty, 54% on S, 43% on Pt", "2.60: up, empty, 51% on S, 42% on Pt, 7% on O", "0.43: down, empty, 63% on S, 22% on Pt, 15% on O", "2.58: down, empty, 57% on S, 41% on Pt", "2.62: down, empty, 50% on S, 42% on Pt, 8% on O"], "r²SCAN+rVV10 with spin–orbit coupling": ["0.08: empty", "1.89 (×2): empty", "1.94 (×2): empty"]}, "charge_correction_eV": 0.73, "nearest_atoms": ["O -1.70 0.01 0.71", "O 1.70 -0.01 2.57", "S 1.74 0.06 1.11", "Pt -0.03 0.98 -0.10", "Pt -3.40 0.99 -0.14", "Pt -1.70 -1.96 -0.13", "S -3.48 -1.03 -1.37", "S -1.69 2.07 -1.37", "S 0.09 -1.03 -1.38", "Pt 3.59 1.00 0.03", "Pt 1.84 -2.03 -0.07", "S -0.01 2.99 1.18", "S 0.05 -2.97 1.16", "S -3.42 -2.97 1.16", "S -5.13 0.00 1.15", "S -3.42 2.99 1.15"], "next_states_found": [{"higher_by_eV": {"HSE06": 0.24}, "net_spin_μB": 1, "structure": "One O lies 0.67 Å inwards and 0.08 Å sideways from a site of S, with 3 Pt at 2.12 Å. One O lies 0.56 Å beyond the sheet's outer plane of atoms, with 1 S at 1.54 Å and 1 Pt at 2.04 Å. Of the host's atoms, these have drawn apart: Pt–S from 2.38 to 3.06 Å. The sheet bends by 0.2 Å across the cell."}]}, {"charge": 0, "method": "HSE06", "net_spin_μB": 0, "structure": "One O lies 0.44 Å inwards from a site of S, with 3 Pt at 2.12 (×2) and 2.14 Å. One O lies 1.34 Å beyond the sheet's outer plane of atoms, in line with a site of S along the normal, with 1 S at 1.46 Å.", "Bader_charges_e": ["O -0.89", "O -1.24"], "one_electron_levels_in_the_gap_eV": {"HSE06": ["0.01: filled, 68% on S, 20% on Pt, 11% on O", "0.07: filled, 68% on S, 21% on Pt, 11% on O", "2.66: empty, 52% on S, 42% on Pt, 6% on O"], "r²SCAN+rVV10 with spin–orbit coupling": ["0.08 (×2): filled", "1.93 (×2): empty"]}, "nearest_atoms": ["O -1.70 0.02 0.70", "O 1.70 -0.02 2.50", "S 1.75 0.00 1.04", "Pt -0.02 1.00 -0.14", "Pt -3.41 0.99 -0.14", "Pt -1.70 -1.95 -0.13", "S -3.49 -1.02 -1.37", "S 0.08 -1.02 -1.38", "S -1.73 2.09 -1.39", "Pt 1.81 -2.03 -0.08", "Pt 3.57 1.03 -0.01", "S 0.00 3.00 1.15", "S -3.43 -2.96 1.15", "S -5.14 0.00 1.15", "S 0.03 -2.97 1.15", "S -3.42 3.00 1.15"], "next_states_found": [{"higher_by_eV": {"HSE06": 0.05}, "net_spin_μB": 0, "structure": "One O lies 0.41 Å inwards and 0.13 Å sideways from a site of S, with 3 Pt at 2.09 (×2) and 2.16 Å. One O lies 0.42 Å beyond the sheet's outer plane of atoms, with 1 S at 1.54 Å and 1 Pt at 2.03 Å. Of the host's atoms, these have drawn apart: Pt–S from 2.38 to 3.09 Å."}]}, {"charge": -1, "method": "HSE06", "net_spin_μB": 1, "structure": "One O lies 0.35 Å inwards and 0.24 Å sideways from a site of S, with 3 Pt at 2.07 (×2) and 2.42 Å. One O lies 1.33 Å beyond the sheet's outer plane of atoms, in line with a site of S along the normal, with 1 S at 1.47 Å.", "largest_moments_μB": ["Pt 0.44", "S 0.24", "O 0.14"], "Bader_charges_e": ["O -0.87", "O -1.26"], "one_electron_levels_in_the_gap_eV": {"HSE06": ["0.01 (×2): up, filled, 64% on S, 26% on Pt, 10% on O", "0.15: up, filled, 65% on S, 23% on Pt, 12% on O", "0.18: up, filled, 64% on S, 23% on Pt, 14% on O", "1.54: up, filled, 46% on S, 39% on Pt, 14% on O", "0.04: down, filled, 70% on S, 27% on Pt", "0.17 (×2): down, filled, 64% on S, 22% on Pt, 14% on O", "0.35: down, filled, 45% on S, 31% on O, 25% on Pt"], "r²SCAN+rVV10 with spin–orbit coupling": ["0.05 (×2): filled", "0.11 (×2): filled", "0.16: filled", "0.24: filled", "1.85: filled"]}, "charge_correction_eV": 0.87, "nearest_atoms": ["O -1.88 -0.06 0.81", "O 1.88 0.06 2.49", "S 1.83 0.09 1.03", "Pt -3.41 1.00 -0.10", "Pt -1.72 -1.92 -0.10", "Pt 0.07 1.07 -0.09", "S -3.49 -1.00 -1.35", "S 0.06 -0.96 -1.30", "S -1.70 2.08 -1.30", "Pt 1.84 -1.96 -0.06", "Pt 3.64 1.08 -0.05", "S -5.16 0.01 1.17", "S -3.45 -2.95 1.17", "S 0.05 -2.91 1.17", "S -3.38 3.02 1.18", "S 0.10 3.08 1.15"], "next_states_found": [{"higher_by_eV": {"HSE06": 0.26}, "net_spin_μB": 1, "structure": "One O lies 0.51 Å inwards and 0.26 Å sideways from a site of S, with 2 Pt at 2.06 Å. From it, that site's other neighbours are 1 Pt at 2.47 Å. One O lies 0.52 Å beyond the sheet's outer plane of atoms, with 1 S at 1.55 Å and 1 Pt at 2.04 Å. Of the host's atoms, these have drawn apart: Pt–S from 2.38 to 3.07 Å. The sheet bends by 0.2 Å across the cell."}, {"higher_by_eV": {"HSE06": 1.07}, "net_spin_μB": 1, "structure": "One O lies 0.54 Å sideways from a site of S, with 1 O at 1.36 Å and 2 Pt at 2.04 and 2.38 Å. From it, that site's other neighbours are 1 Pt at 2.84 Å. One O lies 0.37 Å outwards and 0.80 Å sideways from a site of S, with 1 O at 1.36 Å and 1 Pt at 2.01 Å."}]}], "lowest_neutral_shapes_of_the_search": [{"method": "r²SCAN+rVV10, roughly, in the small cell", "above_the_lowest_eV": 0.0, "net_spin_μB": 0, "structure": "One O lies 0.41 Å inwards from a site of S, with 3 Pt at 2.15 (×2) and 2.16 Å. One O lies 1.38 Å beyond the sheet's outer plane of atoms, in line with a site of S along the normal, with 1 S at 1.47 Å."}, {"method": "r²SCAN+rVV10, roughly, in the small cell", "above_the_lowest_eV": 0.04, "net_spin_μB": 0, "structure": "One O lies 0.39 Å inwards and 0.13 Å sideways from a site of S, with 3 Pt at 2.12 (×2) and 2.17 Å. One O lies 0.45 Å beyond the sheet's outer plane of atoms, with 1 S at 1.55 Å and 1 Pt at 2.04 Å. Of the host's atoms, these have drawn apart: Pt–S from 2.39 to 3.09 Å."}, {"method": "r²SCAN+rVV10, roughly, in the small cell", "above_the_lowest_eV": 0.25, "net_spin_μB": 0, "structure": "One O lies 0.55 Å inwards and 0.09 Å sideways from a site of S, with 3 Pt at 2.14 and 2.17 (×2) Å. One O lies 0.58 Å beyond the sheet's outer plane of atoms, with 1 S at 1.55 Å and 1 Pt at 2.05 Å. Of the host's atoms, these have drawn apart: Pt–S from 2.39 to 3.04 Å."}, {"method": "r²SCAN+rVV10, roughly, in the small cell", "above_the_lowest_eV": 1.06, "net_spin_μB": 0, "structure": "One O lies 0.16 Å inwards and 0.55 Å sideways from a site of S, with 1 O at 1.39 Å and 2 Pt at 2.12 Å. From it, that site's other neighbours are 1 Pt at 2.84 Å. One O lies 0.31 Å outwards and 0.75 Å sideways from a site of S, with 1 O at 1.39 Å and 1 Pt at 2.01 Å."}], "run_times": ["r²SCAN+rVV10 single point in our DFT code (36 atoms): 13 s on 4 vCPUs (AMD EPYC).", "r²SCAN+rVV10 rough relaxations of the search, up to eight in turn, in our DFT code, 16 runs (37 atoms): 62 to 1,583 s each on 4 vCPUs (AMD EPYC, Intel Xeon).", "relaxations with a learned potential, and not DFT (37 atoms): 8 s on one shared H100.", "relaxations with the learned potential PET-MAD, and not DFT (37 atoms): 93 s on 16 vCPUs (AMD EPYC).", "r²SCAN+rVV10 single point in our DFT code, 5 runs (75 to 76 atoms): 23 to 72 s each on 16 vCPUs (AMD EPYC, Intel Xeon).", "r²SCAN+rVV10 relaxation in our DFT code, 15 runs (76 atoms): 41 to 317 s each on 16 vCPUs (AMD EPYC, AMD EPYC 9755, Intel Xeon, Intel Xeon 6975P-C).", "HSE06 single point in our DFT code (75 atoms): 15 s on one H200.", "HSE06 relaxation in our DFT code, 16 runs (76 atoms): 11 to 35 s each on one H100.", "HSE06 search for a lower electronic state in our DFT code, 5 runs (76 atoms): 27 to 179 s each on one H100.", "screened hybrid single point in our DFT code (75 atoms): 20 s on one H200.", "screened hybrid single point with a search for a lower electronic state in our DFT code, 4 runs (76 atoms): 32 to 70 s each on one H100.", "rev-vdW-DF2 single point in our DFT code (75 atoms): 38 s on 16 vCPUs (AMD EPYC).", "rev-vdW-DF2 relaxation with a search for a lower electronic state in our DFT code, 4 runs (76 atoms): 46 to 219 s each on 16 vCPUs (AMD EPYC, Intel Xeon).", "r²SCAN+rVV10 search for a lower electronic state in our DFT code, 4 runs (76 atoms): 124 to 424 s each on 16 vCPUs (AMD EPYC, Intel Xeon).", "r²SCAN+rVV10 spin–orbit single point in our DFT code (75 atoms): 12 s on one H200.", "r²SCAN+rVV10 spin–orbit single point with a search for a lower electronic state in our DFT code, 3 runs (76 atoms): 22 to 31 s each on one H100."]}